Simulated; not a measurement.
{"series": "Permittivity and gap: a (001) superlattice of rock-salt MgO and BeO, stress-free", "what_changes": "the number of planes of each", "about": "These values are gathered from the members' own records, and the series may have further members that aren't given here. A pair of members is compared in the methods that have both. The methods disagree on it if two put it in opposite orders, each by more than any stated margin, and it's otherwise too close to tell if one is within that margin. Signs are counted likewise. A percentage is null where the mean size is within the margin. Agreement between methods doesn't show that they're right.", "quantities": [{"quantity": "1000 over the mean static permittivity", "methods_and_checks": [{"for": ["MgO alone"], "about": "DFT in VASP at 0 K, in small ordered cells, from structures that the learned potential PET-MAD proposed. Each functional has its own relaxations. Of the checks against measurements that bear on such cells, r²SCAN+rVV10 passed 2 and missed none, as the members' records say. Measured films of about Mg₁₃Be₃O₁₆ have a permittivity of 18 (Lee and others), nearly twice MgO's, which this method misses: r²SCAN+rVV10 gives about 9.6, against MgO's 9.5."}, {"for": ["7 and 1", "5 and 1", "3 and 1", "2 and 1", "4 and 2", "1 and 1", "2 and 2"], "about": "DFT in VASP at 0 K, in small ordered cells, from structures that the learned potential PET-MAD proposed. Each functional has its own relaxations. Of the checks against measurements that bear on such cells, r²SCAN+rVV10 passed 2 and missed none, as the members' records say. None was of a superlattice. Measured films of about Mg₁₃Be₃O₁₆ have a permittivity of 18 (Lee and others), nearly twice MgO's, which this method misses: r²SCAN+rVV10 gives about 9.6, against MgO's 9.5."}], "members": [{"member": "MgO alone", "r²SCAN+rVV10": 105.7, "PBEsol": 99.1, "LDA": 106.3}, {"member": "7 and 1", "note": "By formal charges, its ions' shifts give a polarisation in µC/cm² of 13.5 in r²SCAN+rVV10, 13.2 in PBEsol and 13.1 in the LDA. Its own record lists a doubt.", "r²SCAN+rVV10": 101.6, "PBEsol": 90.2, "LDA": 88.4}, {"member": "5 and 1", "note": "By formal charges, its ions' shifts give a polarisation in µC/cm² of 18.2 in r²SCAN+rVV10, 17.8 in PBEsol and 17.7 in the LDA. Its own record lists a doubt.", "r²SCAN+rVV10": 99.7, "PBEsol": 84.6, "LDA": 80.1}, {"member": "3 and 1", "note": "By formal charges, its ions' shifts give a polarisation in µC/cm² of 27.7 in r²SCAN+rVV10, 27.4 in PBEsol and 27.6 in the LDA. Its own record lists a doubt.", "r²SCAN+rVV10": 98.7, "PBEsol": 78.7, "LDA": 55.3}, {"member": "2 and 1", "note": "By formal charges, its ions' shifts give a polarisation in µC/cm² of 82.7 in r²SCAN+rVV10, 82 in PBEsol and 39.1 in the LDA. The rock-salt cell ends in another form in the LDA than in r²SCAN+rVV10 and PBEsol, so their values are for different structures, in which some distances differ by about 0.9 Å or more, even at one volume. Its own record lists a doubt.", "r²SCAN+rVV10": 119.4, "PBEsol": 114.0, "LDA": 54.9}, {"member": "4 and 2", "note": "By formal charges, its ions' shifts give a polarisation in µC/cm² of 53.9 in r²SCAN+rVV10, 54.2 in PBEsol and 54.5 in the LDA. Its own record lists a doubt.", "r²SCAN+rVV10": 91.4, "PBEsol": 88.2, "LDA": 94.2}, {"member": "1 and 1", "note": "By formal charges, its ions' shifts give a polarisation in µC/cm² of 57.5 in r²SCAN+rVV10, 56.8 in PBEsol and 57.3 in the LDA. Its own record lists a doubt.", "r²SCAN+rVV10": 131.3, "PBEsol": 125.8, "LDA": 130.0}, {"member": "2 and 2", "note": "It has no value, as its own record explains."}], "agreement": {"margin": 0.9, "all methods": {"on_each_member's_sign": {"agree": 7, "disagree": 0}, "on_each_pair's_order": {"agree": 13, "disagree": 7, "too_close_to_tell": 1}}, "PBEsol against r²SCAN+rVV10": {"on_each_member's_sign": {"agree": 7, "disagree": 0}, "on_each_pair's_order": {"agree": 19, "disagree": 2}, "mean_difference": -9.6, "mean_absolute_difference_as_percent_of_the_mean_size": 9.0, "mean_absolute_difference_in_changes_between_members_as_percent_of_their_mean_size": 45.3}, "LDA against r²SCAN+rVV10": {"on_each_member's_sign": {"agree": 7, "disagree": 0}, "on_each_pair's_order": {"agree": 13, "disagree": 7, "too_close_to_tell": 1}, "mean_difference": -19.8, "mean_absolute_difference_as_percent_of_the_mean_size": 19.4, "mean_absolute_difference_in_changes_between_members_as_percent_of_their_mean_size": 184.4}}}, {"quantity": "the gap, in eV", "methods_and_checks": [{"for": ["MgO alone"], "about": "DFT in VASP at 0 K, in small ordered cells, from structures that the learned potential PET-MAD proposed. Each functional has its own relaxations, but for the hybrids and any G₀W₀, which are on the r²SCAN+rVV10 structures. Of the checks against measurements that bear on such cells, HSE06 passed 1 and missed none, as the members' records say."}, {"for": ["7 and 1", "5 and 1", "3 and 1", "2 and 1", "4 and 2", "1 and 1", "2 and 2"], "about": "DFT in VASP at 0 K, in small ordered cells, from structures that the learned potential PET-MAD proposed. Each functional has its own relaxations, but for the hybrids and any G₀W₀, which are on the r²SCAN+rVV10 structures. Of the checks against measurements that bear on such cells, HSE06 passed 1 and missed none, as the members' records say. None was of a superlattice."}], "members": [{"member": "MgO alone", "r²SCAN+rVV10": 5.75, "PBEsol": 4.65, "LDA": 5.04, "HSE06": 6.66, "dielectric-dependent hybrid": 8.11, "G₀W₀": 7.8}, {"member": "7 and 1", "note": "Its own record lists a doubt.", "r²SCAN+rVV10": 5.51, "PBEsol": 4.5, "LDA": 4.92, "HSE06": 6.45, "dielectric-dependent hybrid": 7.85}, {"member": "5 and 1", "note": "Its own record lists a doubt.", "r²SCAN+rVV10": 5.47, "PBEsol": 4.49, "LDA": 4.93, "HSE06": 6.41, "dielectric-dependent hybrid": 7.82}, {"member": "3 and 1", "note": "Its own record lists a doubt.", "r²SCAN+rVV10": 5.39, "PBEsol": 4.47, "LDA": 4.94, "HSE06": 6.35, "dielectric-dependent hybrid": 7.75}, {"member": "2 and 1", "note": "The rock-salt cell ends in another form in the LDA than in r²SCAN+rVV10 and PBEsol, so their values are for different structures, in which some distances differ by about 0.9 Å or more, even at one volume. Its own record lists a doubt.", "r²SCAN+rVV10": 5.19, "PBEsol": 4.25, "LDA": 4.96, "HSE06": 6.2, "dielectric-dependent hybrid": 7.61}, {"member": "4 and 2", "note": "Its own record lists a doubt.", "r²SCAN+rVV10": 5.4, "PBEsol": 4.29, "LDA": 4.63, "HSE06": 6.36, "dielectric-dependent hybrid": 7.74}, {"member": "1 and 1", "note": "Its own record lists a doubt.", "r²SCAN+rVV10": 5.63, "PBEsol": 4.7, "LDA": 4.96, "HSE06": 6.69, "dielectric-dependent hybrid": 8.21}, {"member": "2 and 2", "note": "Its own record lists a doubt.", "r²SCAN+rVV10": 6.14, "PBEsol": 5.13, "LDA": 5.59, "HSE06": 7.03, "dielectric-dependent hybrid": 8.18}], "agreement": {"margin": 0.02, "all methods": {"on_each_member's_sign": {"agree": 8, "disagree": 0}, "on_each_pair's_order": {"agree": 16, "disagree": 5, "too_close_to_tell": 7}}, "PBEsol against r²SCAN+rVV10": {"on_each_member's_sign": {"agree": 8, "disagree": 0}, "on_each_pair's_order": {"agree": 24, "disagree": 1, "too_close_to_tell": 3}, "mean_difference": -1.0, "mean_absolute_difference_as_percent_of_the_mean_size": 18.0, "mean_absolute_difference_in_changes_between_members_as_percent_of_their_mean_size": 26.4}, "LDA against r²SCAN+rVV10": {"on_each_member's_sign": {"agree": 8, "disagree": 0}, "on_each_pair's_order": {"agree": 18, "disagree": 3, "too_close_to_tell": 7}, "mean_difference": -0.564, "mean_absolute_difference_as_percent_of_the_mean_size": 10.1, "mean_absolute_difference_in_changes_between_members_as_percent_of_their_mean_size": 60.0}, "HSE06 against r²SCAN+rVV10": {"on_each_member's_sign": {"agree": 8, "disagree": 0}, "on_each_pair's_order": {"agree": 26, "disagree": 1, "too_close_to_tell": 1}, "mean_difference": 0.959, "mean_absolute_difference_as_percent_of_the_mean_size": 17.2, "mean_absolute_difference_in_changes_between_members_as_percent_of_their_mean_size": 19.3}, "dielectric-dependent hybrid against r²SCAN+rVV10": {"on_each_member's_sign": {"agree": 8, "disagree": 0}, "on_each_pair's_order": {"agree": 25, "disagree": 2, "too_close_to_tell": 1}, "mean_difference": 2.35, "mean_absolute_difference_as_percent_of_the_mean_size": 42.2, "mean_absolute_difference_in_changes_between_members_as_percent_of_their_mean_size": 46.3}}}, {"quantity": "1000 over the static permittivity normal to the layers", "methods_and_checks": ["DFT in VASP at 0 K, in small ordered cells, from structures that the learned potential PET-MAD proposed. Each functional has its own relaxations. Of the checks against measurements that bear on such cells, r²SCAN+rVV10 passed 2 and missed none, as the members' records say. None was of a superlattice. Measured films of about Mg₁₃Be₃O₁₆ have a permittivity of 18 (Lee and others), nearly twice MgO's, which this method misses: r²SCAN+rVV10 gives about 9.6, against MgO's 9.5."], "members": [{"member": "7 and 1", "note": "By formal charges, its ions' shifts give a polarisation in µC/cm² of 13.5 in r²SCAN+rVV10, 13.2 in PBEsol and 13.1 in the LDA. Its own record lists a doubt.", "r²SCAN+rVV10": 92.0, "PBEsol": 76.9, "LDA": 67.9}, {"member": "5 and 1", "note": "By formal charges, its ions' shifts give a polarisation in µC/cm² of 18.2 in r²SCAN+rVV10, 17.8 in PBEsol and 17.7 in the LDA. Its own record lists a doubt.", "r²SCAN+rVV10": 87.1, "PBEsol": 66.2, "LDA": 55.2}, {"member": "3 and 1", "note": "By formal charges, its ions' shifts give a polarisation in µC/cm² of 27.7 in r²SCAN+rVV10, 27.4 in PBEsol and 27.6 in the LDA. Its own record lists a doubt.", "r²SCAN+rVV10": 83.4, "PBEsol": 56.4, "LDA": 28.9}, {"member": "2 and 1", "note": "By formal charges, its ions' shifts give a polarisation in µC/cm² of 82.7 in r²SCAN+rVV10, 82 in PBEsol and 39.1 in the LDA. The rock-salt cell ends in another form in the LDA than in r²SCAN+rVV10 and PBEsol, so their values are for different structures, in which some distances differ by about 0.9 Å or more, even at one volume. Its own record lists a doubt.", "r²SCAN+rVV10": 113.1, "PBEsol": 108.9, "LDA": 29.6}, {"member": "4 and 2", "note": "By formal charges, its ions' shifts give a polarisation in µC/cm² of 53.9 in r²SCAN+rVV10, 54.2 in PBEsol and 54.5 in the LDA. Its own record lists a doubt.", "r²SCAN+rVV10": 83.3, "PBEsol": 83.7, "LDA": 88.7}, {"member": "1 and 1", "note": "By formal charges, its ions' shifts give a polarisation in µC/cm² of 57.5 in r²SCAN+rVV10, 56.8 in PBEsol and 57.3 in the LDA. Its own record lists a doubt.", "r²SCAN+rVV10": 133.6, "PBEsol": 130.9, "LDA": 132.1}, {"member": "2 and 2", "note": "It has no value, as its own record explains."}], "agreement": {"margin": 1.0, "all methods": {"on_each_member's_sign": {"agree": 6, "disagree": 0}, "on_each_pair's_order": {"agree": 8, "disagree": 5, "too_close_to_tell": 2}}, "PBEsol against r²SCAN+rVV10": {"on_each_member's_sign": {"agree": 6, "disagree": 0}, "on_each_pair's_order": {"agree": 12, "disagree": 2, "too_close_to_tell": 1}, "mean_difference": -11.6, "mean_absolute_difference_as_percent_of_the_mean_size": 11.9, "mean_absolute_difference_in_changes_between_members_as_percent_of_their_mean_size": 58.6}, "LDA against r²SCAN+rVV10": {"on_each_member's_sign": {"agree": 6, "disagree": 0}, "on_each_pair's_order": {"agree": 8, "disagree": 5, "too_close_to_tell": 2}, "mean_difference": -31.7, "mean_absolute_difference_as_percent_of_the_mean_size": 33.9, "mean_absolute_difference_in_changes_between_members_as_percent_of_their_mean_size": 176.9}}}, {"quantity": "the permittivity between fields of ±1 MV/cm normal to the layers", "methods_and_checks": ["DFT in VASP at 0 K, in small ordered cells, from structures that the learned potential PET-MAD proposed. Each functional has its own relaxations. For such cells it has no check against measurements."], "members": [{"member": "7 and 1", "note": "Its own record lists a doubt.", "r²SCAN+rVV10": 10.9, "PBEsol": 13.0, "LDA": 14.7}, {"member": "5 and 1", "note": "Its own record lists a doubt.", "r²SCAN+rVV10": 11.5, "PBEsol": 15.1, "LDA": 18.1}, {"member": "3 and 1", "note": "Its own record lists a doubt.", "r²SCAN+rVV10": 12.0, "PBEsol": 17.8, "LDA": 33.9}, {"member": "2 and 1", "note": "The rock-salt cell ends in another form in the LDA than in r²SCAN+rVV10 and PBEsol, so their values are for different structures, in which some distances differ by about 0.9 Å or more, even at one volume. Its own record lists a doubt.", "r²SCAN+rVV10": 8.84, "PBEsol": 9.17, "LDA": 33.2}, {"member": "4 and 2", "note": "Its own record lists a doubt.", "r²SCAN+rVV10": 12.0, "PBEsol": 12.0, "LDA": 11.3}, {"member": "1 and 1", "note": "Its own record lists a doubt.", "r²SCAN+rVV10": 7.48, "PBEsol": 7.64, "LDA": 7.57}, {"member": "2 and 2", "note": "It has no value, as its own record explains."}], "agreement": {"margin": 0.4, "all methods": {"on_each_member's_sign": {"agree": 6, "disagree": 0}, "on_each_pair's_order": {"agree": 9, "disagree": 5, "too_close_to_tell": 1}}, "PBEsol against r²SCAN+rVV10": {"on_each_member's_sign": {"agree": 6, "disagree": 0}, "on_each_pair's_order": {"agree": 12, "disagree": 2, "too_close_to_tell": 1}, "mean_difference": 2.0, "mean_absolute_difference_as_percent_of_the_mean_size": 19.1, "mean_absolute_difference_in_changes_between_members_as_percent_of_their_mean_size": 125.7}, "LDA against r²SCAN+rVV10": {"on_each_member's_sign": {"agree": 6, "disagree": 0}, "on_each_pair's_order": {"agree": 9, "disagree": 5, "too_close_to_tell": 1}, "mean_difference": 9.34, "mean_absolute_difference_as_percent_of_the_mean_size": 91.6, "mean_absolute_difference_in_changes_between_members_as_percent_of_their_mean_size": 592.2}}}]}